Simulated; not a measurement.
{"molecule": "B(OH2)", "what": "The cross section and rate for the ionisation of aquaboron by electrons, with its polarisability, in the gas", "formula": "H2BO", "ligands": {"OH2": "aqua"}, "about": "Each species is calculated as one molecule in vacuum, in its lowest form found. Molecules are chosen to fill series, and some have never been made.", "series": ["The ions of M(OH2), in the gas", "The ions of BL (L neutral), in the gas", "The ions of BHₙ(OH2), in the gas", "The ions of BMeₙ(OH2), in the gas", "The ions of BFₙ(OH2), in the gas", "The ions of BClₙ(OH2), in the gas"], "method": {"structure": "The lowest form found of the neutral, a doublet, from starts that the learned potential OrbMol-v2 proposed. It was relaxed in ωB97X-D3(BJ), in PySCF.", "cross_section": "The binary-encounter-Bethe (BEB) model of Kim and Rudd (Phys. Rev. A 50, 3954), a formula with no fitted constant, on the binding and kinetic energies of Hartree–Fock orbitals from PySCF 2.15.1. Those are in def2-TZVP. The level with the largest share (100%) of the orbital that ωB97X-D3(BJ)'s ion lacks is moved to ωB97M-V's vertical ionisation energy, as is any that lies above that, and the others keep Hartree–Fock's energies, which are often too deep. The rates depend strongly on those levels, so they're rougher than the peak. It's the total over all the ions that a collision gives, but leaves out excitation followed by autoionisation. Orbitals of like energies are listed together.", "on_G₀W₀'s_levels": "The same sum, on ωB97X-D3(BJ)'s orbitals in that basis, with their binding energies from PySCF's G₀W₀ (density-fitted, by analytic continuation), and with no level moved. Each estimates a band of the photoelectron spectrum, without spin–orbit coupling, though beyond about 20 eV a real band often breaks up into satellites. Levels that DFT puts deeper than 40 eV only keep DFT's energies, and are marked so. A level's make-up is Löwdin's, in the free atoms' orbitals. Each spin has levels of its own, which only roughly stand for the ion's multiplets.", "dipole_and_polarisability": "ωB97M-V without its VV10 term, in PySCF, with all electrons in x2c-TZVPPall and diffuse functions. The polarisability is the electronic part alone, from the dipole in small static fields."}, "checks_against_measurements": ["On 13 measured peak cross sections of main-group molecules (etchants, CO2 and halides of Si, Ga, Ge and Sn), BEB on Hartree–Fock's levels is off by a mean of 1.54 Å² (20.6%), and it misses the limits that were set beforehand (20% in values, 50% in their differences, and 85% of those with the right sign). Its mean signed error is -9.8%, and its largest is 3.71 Å². Its differences between related molecules are 38% off, and 10 of the 11 that are clearly not zero have the right sign. On those 13, BEB on G₀W₀'s levels is off by 22.7%, and misses the limits too. On 7 more (alcohols, oxides of nitrogen and C2H2), which are too few to judge, the two are off by 12.5% and 20.6%, or 16.1% and 19.5% with a rough value for SiMe4.", "The rates, and the cross sections away from the peak, aren't checked.", "On 240 measured photoelectron bands up to 20 eV, of 50 small closed-shell molecules with no metal (matched in order), G₀W₀ is off by a mean of 0.24 eV (1.6%) and at most 1.0 eV, which passes the limit of 3% that was set beforehand. On 58 measured first bands of closed shells, many with heavy atoms, G₀W₀ is off by a mean of 0.15 eV (1.3%) and at most 0.5 eV, which passes the limit of 3% that was set beforehand. Radicals' aren't checked.", "On 16 measured polarisabilities (of hydrides, halides, three metallocenes and OsO4), ωB97M-V is off by a mean of 0.31 Å³ (3.6%), which passes the limit of 6% that was set beforehand, as do its trends. It had no case like this one, so this counts as unchecked."], "vertical_ionisation_energy_eV": {"ωB97M-V": 6.35, "PBE0-D3(BJ)": 6.7, "r²SCAN-D4": 6.77, "B2GP-PLYP-D3(BJ)": 6.54, "CCSD(T)": 6.39}, "Hartree–Fock_orbitals_[binding_eV,kinetic_eV,electrons]": [[7.1, 20.2, 1, "moved to the ionisation energy"], [9.1, 28.5, 1], [11.1, 34.6, 1], [17.0, 60.9, 2], [19.9, 53.1, 1], [20.4, 50.2, 1], [22.4, 49.6, 2], [39.6, 72.0, 2], [207.5, 297.3, 2], [562.4, 794.4, 2]], "BEB_cross_section_Å²": {"8 eV": 0.435, "10 eV": 0.986, "12 eV": 1.58, "15 eV": 2.35, "20 eV": 3.26, "30 eV": 4.5, "50 eV": 5.32, "70 eV": 5.37, "100 eV": 5.06, "200 eV": 3.9, "500 eV": 2.26, "1000 eV": 1.37}, "its_peak": {"eV": 62, "Å²": 5.39}, "BEB_rate_coefficient_for_Maxwellian_electrons_m³_per_s": {"kT = 2 eV": {"value": 1.1e-15, "with_the_methods'_highest_and_lowest_ionisation_energies": [8.4e-16, 1.1e-15]}, "kT = 3 eV": {"value": 4.5e-15, "with_the_methods'_highest_and_lowest_ionisation_energies": [3.7e-15, 4.5e-15]}, "kT = 5 eV": {"value": 1.7e-14, "with_the_methods'_highest_and_lowest_ionisation_energies": [1.5e-14, 1.7e-14]}, "kT = 10 eV": {"value": 5.5e-14, "with_the_methods'_highest_and_lowest_ionisation_energies": [5.1e-14, 5.5e-14]}}, "on_G₀W₀'s_levels": {"G₀W₀_levels_[binding_eV,kinetic_eV,electrons,make-up]": [[6.5, 20.3, 1, "95% B 2p"], [9.3, 32.3, 1, "78% B 2s"], [10.5, 35.8, 1, "75% B 2s"], [15.4, 61.2, 2, "94% O 2p"], [18.6, 52.1, 2, "74% O 2p"], [21.4, 50.7, 2, "70% O 2p, 27% H 1s"], [34.8, 72.5, 2, "70% O 2s, 22% H 1s"], [187.3, 296.6, 2, "100% B 1s", "DFT's"], [525.9, 793.8, 2, "100% O 1s", "DFT's"]], "BEB_cross_section_Å²": {"8 eV": 0.361, "10 eV": 0.872, "12 eV": 1.47, "15 eV": 2.23, "20 eV": 3.22, "30 eV": 4.55, "50 eV": 5.46, "70 eV": 5.54, "100 eV": 5.24, "200 eV": 4.06, "500 eV": 2.36, "1000 eV": 1.43}, "its_peak": {"eV": 63, "Å²": 5.55}, "BEB_rate_coefficient_for_Maxwellian_electrons_m³_per_s": {"kT = 2 eV": 9.7e-16, "kT = 3 eV": 4.2e-15, "kT = 5 eV": 1.6e-14, "kT = 10 eV": 5.4e-14}, "agreement": "Its first level, at 6.53 eV, is 3% above ωB97M-V's vertical ionisation energy. Its peak is 3% above that on Hartree–Fock's levels, and its rate at kT = 3 eV is 8% below theirs."}, "in_ωB97M-V": {"dipole_moment_D": 5.08, "mean_polarisability_Å³": 6.13}, "atoms_in_ωB97X-D3(BJ)_Å": "B 0.000 0.000 0.000; O -0.627 0.348 -1.609; H -0.192 -0.100 -2.346; H -0.779 1.279 -1.819", "run_times": ["ωB97X-D3(BJ) relaxations of a neutral species, with its vibrations, and its single points in four functionals and with spin–orbit coupling, and its ions at that structure, its Hartree–Fock orbitals and its dipole in small fields, in PySCF (4 atoms): 85 s on 4 vCPUs (AMD EPYC).", "ωB97X-D3(BJ) single points of a neutral and its cation, with the neutral's Hartree–Fock orbitals and G0W0 levels, in PySCF (4 atoms): 9 s on 4 vCPUs (AMD EPYC)."]}